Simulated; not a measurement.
{"formula": "BaAg2GeS4", "space_group": "I-42m", "property": "infrared spectrum", "method": {"name": "r²SCAN, from the harmonic vibrations at Γ and the Born charges", "program": "dft", "known_error": "In our tests of r²SCAN on 200 measured infrared and Raman lines of 41 crystals, half of the frequencies were within 1.6% and nine in ten within 7%, soft ones worst, but no intensity was compared with a measurement."}, "notes": ["By symmetry, the optical modes are 2A1 + 2B1, seen in Raman spectra alone; 4B2 + 6E, seen in both Raman and infrared spectra; and A2, seen in neither.", "Only a few kinds of bond are examined in naming a mode's motion, so it may also stretch others.", "The lines are at their harmonic, transverse frequencies, and a negative one is imaginary. Stability away from Γ wasn't calculated. Intensities are areas, averaged over directions and for a mole of the formula as it's written. A relative one has the largest as 100, and is null where symmetry forbids the line. Brackets give the direction of the field that is absorbed. Only the main shares of the kinetic energy are given.", "The remaining notes are on the crystal's structure and ground state.", "r²SCAN puts Cu's and Ag's filled d levels too high, so such a compound's gap is typically 0.6 to 1.1 eV too narrow, and can close."], "caution": "Some of these results are doubtful; see the notes after them.", "values": {"infrared_active_lines": 10, "strongest_line_cm-1": 389, "its_intensity_km_per_mol": 644, "total_intensity_km_per_mol": 2065, "highest_polar_longitudinal_frequency_cm-1": 409, "lines": [{"frequency_cm-1": -12, "symmetry": "B1", "relative_intensity": null, "raman_active": true, "kinetic_energy": "Ag 100%"}, {"frequency_cm-1": 51, "symmetry": "E (⊥ c)", "relative_intensity": 0, "raman_active": true, "kinetic_energy": "Ba 44%, Ag 38%, S 18%"}, {"frequency_cm-1": 53, "symmetry": "B2 (∥ c)", "relative_intensity": 0, "raman_active": true, "kinetic_energy": "Ag 58%, Ba 31%"}, {"frequency_cm-1": 82, "symmetry": "E (⊥ c)", "relative_intensity": 0, "raman_active": true, "kinetic_energy": "Ag 83%"}, {"frequency_cm-1": 109, "symmetry": "B2 (∥ c)", "relative_intensity": 18, "raman_active": true, "kinetic_energy": "Ba 42%, S 29%, Ge 25%"}, {"frequency_cm-1": 117, "symmetry": "E (⊥ c)", "relative_intensity": 41, "raman_active": true, "kinetic_energy": "S 29%, Ge 29%, Ba 22%"}, {"frequency_cm-1": 160, "symmetry": "E (⊥ c)", "relative_intensity": 7, "raman_active": true, "kinetic_energy": "S 75%", "motion": "turns GeS₄ groups"}, {"frequency_cm-1": 182, "symmetry": "A1", "relative_intensity": null, "raman_active": true, "kinetic_energy": "S 100%", "motion": "bends GeS₄ groups"}, {"frequency_cm-1": 212, "symmetry": "B2 (∥ c)", "relative_intensity": 36, "raman_active": true, "kinetic_energy": "S 67%, Ge 31%", "motion": "bends GeS₄ groups"}, {"frequency_cm-1": 222, "symmetry": "B1", "relative_intensity": null, "raman_active": true, "kinetic_energy": "S 100%", "motion": "bends GeS₄ groups"}, {"frequency_cm-1": 225, "symmetry": "A2", "relative_intensity": null, "raman_active": false, "kinetic_energy": "S 100%", "motion": "turns GeS₄ groups"}, {"frequency_cm-1": 240, "symmetry": "E (⊥ c)", "relative_intensity": 73, "raman_active": true, "kinetic_energy": "S 78%", "motion": "bends GeS₄ groups"}, {"frequency_cm-1": 363, "symmetry": "A1", "relative_intensity": null, "raman_active": true, "kinetic_energy": "S 100%", "motion": "stretches Ge–S symmetrically"}, {"frequency_cm-1": 375, "symmetry": "B2 (∥ c)", "relative_intensity": 44, "raman_active": true, "kinetic_energy": "S 71%, Ge 29%", "motion": "stretches Ge–S antisymmetrically"}, {"frequency_cm-1": 389, "symmetry": "E (⊥ c)", "relative_intensity": 100, "raman_active": true, "kinetic_energy": "S 72%, Ge 28%", "motion": "stretches Ge–S antisymmetrically"}]}, "structure": {"cell": {"a": 6.827, "c": 8.137}, "sites": [["Ag", "4d", 0, 0.5, 0.25], ["Ba", "2a", 0, 0, 0], ["Ge", "2b", 0, 0, 0.5], ["S", "8i", 0.189, 0.189, 0.3447]], "relaxed_in": "r²SCAN", "starting_structure": "a measured one from the Crystallography Open Database"}, "ground_state": {"method": "r²SCAN", "program": "dft", "energy_above_hull_meV_per_atom": 0, "magnetic_order": "none"}, "notes_on_the_results": {"notes": ["The Born charges, as means over directions and each element's atoms, are 1.07 for Ag, 2.79 for Ba, 2.91 for Ge and −1.96 for S. A line's dipole needn't follow from the mean Born charges, since their principal values run from 0.58 to 1.32 for Ag and from −2.63 to −1.57 for S.", "The lowest vibration at Γ, at 12i cm⁻¹, is too near zero to tell whether the crystal would distort."]}, "run_times": {"this_property": ["r²SCAN DFPT Γ-point phonons, permittivity and Born charges with their ground state (8 atoms, 5×5×5 k-mesh, further k-points of its own for the field's response): 37 s on 16 vCPUs (AMD EPYC)."]}}